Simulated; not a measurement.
{"title": "Al(CH₃)₃(g) → Al(CH₃)₂* + CH₃*, at an adatom and the nearest rest atom (bare In and bare In) on InN(0001)-2×2 with In adatoms", "sort": "dissociative adsorption", "process": "epitaxy on InN from the vapour, or its doping, pretreatment or contamination", "equation": "Al(CH₃)₃(g) → Al(CH₃)₂* + CH₃*", "surface": "InN(0001)-2×2 with In adatoms: the face that ends in In, with one adatom over a second-layer atom (the T4 site) and one rest atom in each 2×2 unit. It is clean. The site is an adatom and the nearest rest atom (In and In), which are bare. In the equation, * marks a group on the surface.", "molecules": ["trimethylaluminium"], "series": [{"series": "dissociative adsorption, as the crystal changes (reaction: Al(CH₃)₃(g) → Al(CH₃)₂* + CH₃*; face: (0001)-2×2 with metal adatoms; cover of the other sites: none; site: an adatom and the nearest rest atom)", "what_changes": "the crystal", "here": "InN, at an adatom and the nearest rest atom (bare In and bare In)"}, {"series": "dissociative adsorption, as the reaction changes (crystal: InN; face: (0001)-2×2 with metal adatoms; cover of the other sites: none; at an adatom and the nearest rest atom (bare In and bare In))", "what_changes": "the reaction", "here": "Al(CH₃)₃(g) → Al(CH₃)₂* + CH₃*"}, {"series": "dissociative adsorption, as the face changes (reaction: Al(CH₃)₃(g) → Al(CH₃)₂* + CH₃*; crystal: InN; cover of the other sites: none)", "what_changes": "the face", "here": "(0001)-2×2 with metal adatoms, at an adatom and the nearest rest atom (bare In and bare In)"}], "method": {"slab": "The slab has 8 atomic layers, and was built at the bulk's r²SCAN+rVV10 lattice constants. Its lowest two layers are held, as is the underside's ending of H on three dangling bonds in four and BF₃ on the fourth. The top's reconstruction and cover were chosen, and weren't tested against others. For this record DFT relaxed all but the 45 held atoms of the slab's 120 (In₅₁B₃N₄₈H₉F₉), in a periodic cell of 12.25 by 12.25 Å at 120° (1.30 nm²) that is 30 Å high.", "dft": "Plane-wave PAW DFT in our DFT code, with a cutoff of 570 eV (around which the plane waves fade out), a 2×2 mesh of k-points shifted from Γ by 0.5 and 0.5 of a step, Gaussian smearing of 0.02 eV and a dipole correction. Each gas is one molecule in a box, at the same cutoff. Structures were converged on r²SCAN+rVV10's own forces, to 0.03 eV/Å unless a doubt says otherwise, by our optimiser, in which a learned potential only chooses the next point. Each energy is then a single point with a search for lower electronic states, magnetic ones included. The values in HSE06-D3(BJ), rev-vdW-DF2 and RPBE are such single points on r²SCAN+rVV10's structures, and not those methods' own minima or saddles. RPBE has no dispersion term, so can put a state that dispersion binds, as it does a large adsorbed molecule, far too high.", "search": "Paths were searched with the potential PET-MAD (PET-MAD-S 1.6, learned from r²SCAN without spin), with D3(BJ) added. From 2 choices of reacting atoms it relaxed 104 poses with the bonds half made, tried to climb from 16 of them to saddles, and drove the bonds from 26 other starts, and found 33 paths, repeats included. The choices were of these sorts: Al(CH₃)₂ goes to the In adatom and CH₃ to the In rest atom; Al(CH₃)₂ goes to the In rest atom and CH₃ to the In adatom. One of the lowest paths was then tried in DFT. Each saddle has a negative curvature in DFT, and was followed down on both sides. A lower path, or another reaction altogether, may exist. Any barrier between the gas and the path's start wasn't searched for in DFT.", "zero_point_terms": "They are harmonic, from the vibrations of 15 atoms at and around the reacting bonds, with all the others held. Each is for r²SCAN+rVV10's own states, and needn't suit a method whose value is between others. None is given for a value whose free molecule isn't wholly among those atoms. ", "warnings": "The optimiser's points go through the program's interface for dynamics, which can warn of a trajectory's energy whenever the search jumps to an unrelated structure. A real change of electronic state at a given structure shows against its single point, and is then listed as a doubt."}, "known_errors": ["This sort of step missed our check against measurements. Against 3 measured activation energies of hydrides' and HCl's sticking on Si(001) and Ge(001), with zero-point terms added and the lowest of our mechanisms for each, r²SCAN+rVV10 was off by 0.33 eV on average (98% of their mean size), and too low in each. On the same structures the error was 0.26 eV (77%) in HSE06-D3(BJ), 0.21 eV (62%) in rev-vdW-DF2, 0.19 eV (57%) in RPBE. An apparent activation energy of sticking is only a rough measure of the saddle's energy from the gas.", "In 94 random steps of this kind, a second search with two to four times the tries found a path more than 0.1 eV lower, or one with no barrier, in 6, where barriers averaged 1.0 eV. Six slower ones hadn't ended, and neither search can find a mechanism that wasn't among its routes.", "On our structures, mostly of non-metals, VASP's single points repeated 133 of r²SCAN+rVV10's barriers to 0.008 eV on average (1% of their mean size), and 159 reaction energies to 0.012 eV (1%). A finer k-mesh moved such values by under 0.01 eV on average (under 1%), and by 0.17 eV at most.", "Energies are electronic ones, extrapolated to no smearing, with no zero-point, thermal or entropy terms and no spin–orbit coupling. They hold for this slab and coverage, and the slab's size wasn't varied for this case."], "reacting_bonds": {"site_and_mechanism": "Al(CH₃)₂ goes to the In rest atom and CH₃ to the In adatom", "bonds_to_form": ["Al121–In3", "C122–In119"], "bonds_to_break": ["Al121–C122"]}, "outcome": "Two saddles were found on the path.", "values": [{"quantity": "barrier", "definition": "The energy of saddle 2 less that of the path's start. It's the path's largest rise from a minimum to a later saddle. In HSE06-D3(BJ), rev-vdW-DF2 and RPBE, another of the path's saddles or minima gives a larger value, which is the one given.", "eV": {"r²SCAN+rVV10": 0.28, "HSE06-D3(BJ)": 0.22, "rev-vdW-DF2": 0.35, "RPBE": 0.52}, "agreement": "The slab's 3 methods with dispersion span 0.13 eV, or 46% of r²SCAN+rVV10's value.", "zero_point_term_to_add_eV": {"r²SCAN+rVV10": -0.03}}, {"quantity": "saddle's energy from the gas", "definition": "The energy of saddle 2 less that of the reactants apart. It's negative where the saddle lies below the gas's level.", "eV": {"r²SCAN+rVV10": -1.01, "HSE06-D3(BJ)": -1.34, "rev-vdW-DF2": -0.61, "RPBE": 0.27}, "agreement": "The slab's 3 methods with dispersion agree on the sign, and span 0.73 eV, or 72% of r²SCAN+rVV10's value. RPBE, without dispersion, has the opposite sign to r²SCAN+rVV10."}, {"quantity": "reverse barrier", "definition": "The energy of saddle 1 less that of intermediate 2. It's the largest such rise on the way back from the path's end.", "eV": {"r²SCAN+rVV10": 0.12, "HSE06-D3(BJ)": 0.13, "rev-vdW-DF2": 0.13, "RPBE": 0.18}, "agreement": "The slab's 3 methods with dispersion span 0.01 eV, or 8% of r²SCAN+rVV10's value.", "zero_point_term_to_add_eV": {"r²SCAN+rVV10": -0.01}}, {"quantity": "largest rise", "definition": "Each method's own largest rise from one state to a later one, between the reactants and the products, among the states that it calculated. In r²SCAN+rVV10 it's from the path's start to saddle 2.", "eV": {"r²SCAN+rVV10": 0.28, "HSE06-D3(BJ)": 0.22, "rev-vdW-DF2": 0.36, "RPBE": 0.58}, "agreement": "The slab's 3 methods with dispersion span 0.14 eV, or 50% of r²SCAN+rVV10's value.", "zero_point_term_to_add_eV": {"r²SCAN+rVV10": -0.03}}, {"quantity": "adsorption energy", "definition": "The energy of the path's start less that of the reactants apart. It's negative where the gas binds, before it reacts. Only places near the reacting sites were searched.", "eV": {"r²SCAN+rVV10": -1.29, "HSE06-D3(BJ)": -1.52, "rev-vdW-DF2": -0.91, "RPBE": -0.07}, "agreement": "The slab's 3 methods with dispersion agree on the sign, and span 0.61 eV, or 47% of r²SCAN+rVV10's value. RPBE, without dispersion, has the same sign as r²SCAN+rVV10."}, {"quantity": "reaction energy", "definition": "The energy of the path's end less that of the reactants apart. It's negative where the step releases energy. The product is the minimum in which this path ends, and may not be the lowest.", "eV": {"r²SCAN+rVV10": -1.02, "HSE06-D3(BJ)": -1.36, "rev-vdW-DF2": -0.6, "RPBE": 0.33}, "agreement": "The slab's 3 methods with dispersion agree on the sign, and span 0.76 eV, or 75% of r²SCAN+rVV10's value. RPBE, without dispersion, has the opposite sign to r²SCAN+rVV10."}], "rate_constants": {"about": "log₁₀ of rates in s⁻¹ over one saddle at one site, by harmonic transition-state theory. Each takes its method's energies, and r²SCAN+rVV10's quantum vibrations of the atoms that the zero-point terms cover, with those under 50 cm⁻¹ raised to that. The spread is that of the methods with dispersion. It isn't the whole error, since tunnelling, other paths, anharmonic motion and the other atoms' entropy are left out. None is given where a barrier is too low for the theory, or from a molecule that the method binds by under 3kT. They haven't been checked against measurements, and aren't rates of growth or etching.", "tables": [{"of": "From the path's start over saddle 2. The molecule can desorb instead, so this doesn't rank gases by how readily they react. In HSE06-D3(BJ), rev-vdW-DF2 and RPBE another saddle or minimum gives a larger rise, so there the step is probably slower. ", "rates": [{"log10_per_second": {"RPBE": null}, "spread_in_decades": 0.9}, {"celsius": 550, "log10_per_second": {"r²SCAN+rVV10": 11.8, "HSE06-D3(BJ)": null, "rev-vdW-DF2": 11.7, "RPBE": null}}, {"celsius": 700, "log10_per_second": {"r²SCAN+rVV10": 12.1, "HSE06-D3(BJ)": null, "rev-vdW-DF2": 12.0, "RPBE": null}}]}, {"of": "Backwards from intermediate 2 over saddle 1.", "rates": [{"spread_in_decades": 0.1}, {"celsius": 550, "log10_per_second": {"RPBE": 11.1}, "spread_in_decades": 0.0}, {"celsius": 700, "log10_per_second": {"r²SCAN+rVV10": 11.5, "HSE06-D3(BJ)": 11.5, "rev-vdW-DF2": 11.5}, "spread_in_decades": 0.0}]}]}, "notes": ["Where two minima follow each other on the path, the saddle between them wasn't located. They can differ in conformation or in bonding.", "In rev-vdW-DF2 the atoms' moments differ much from r²SCAN+rVV10's in the surface before the step.", "In RPBE the atoms' moments differ much from r²SCAN+rVV10's in the surface before the step."], "states": {"about": "All of these are r²SCAN+rVV10's, unless a key names another method. An atom's number is its place in the cell, and a bonded neighbour is any atom within about 1.3 times the sum of the covalent radii, which at a saddle can be a mere contact. Energies count from the surface before the step, with any arriving gas far away. An imaginary wavenumber is from DFT's curvature along a direction that the optimiser's model gave, so its size is a lower limit. Stiff vibrations are the harmonic ones above 1300 cm⁻¹, of the atoms around the reacting bonds alone. A slab's gap and edges are those of the whole thin slab at its k-points, surface states and underside included, so they aren't the material's own. Those points omit Γ, so they can overstate even the slab's gap, and serve only to compare states. Where a molecule has no bound empty level, its LUMO is a state of its box. The dipole is the whole cell's, and is positive where its positive end is on top.", "in_order": [{"state": "the surface before the step", "is": "a minimum", "bonded_neighbours_Å": {"In3": "N17 2.11, N15 2.11, N13 2.11", "In119": "In1 2.82, In4 2.84, In6 2.84"}, "bader_charges_e": {"In3": 1.45, "In119": 0.04}, "gap_eV": {"r²SCAN+rVV10": 0.1, "HSE06-D3(BJ)": 0.28}, "band_edges_from_the_vacuum_eV": {"r²SCAN+rVV10": {"highest_filled": -4.46, "lowest_empty": -4.36}, "HSE06-D3(BJ)": {"highest_filled": -4.49, "lowest_empty": -4.21}}, "dipole_e_Å": 1.6}, {"state": "the arriving gas", "is": "a molecule of AlC₃H₉", "lengths_Å": {"Al121–C122": 1.95}, "stiff_vibrations_per_cm": [1442, 1447, 3008, 3070, 3098], "bonded_neighbours_Å": {"Al121": "C126 1.95, C122 1.95, C130 1.95", "C122": "H124 1.09, H125 1.09, H123 1.10, Al121 1.95"}, "bader_charges_e": {"Al121": 2.35, "C122": -0.75}, "homo_lumo_gap_eV": {"r²SCAN+rVV10": 5.76, "HSE06-D3(BJ)": 6.41}}, {"state": "the path's start", "is": "a minimum", "energy_eV": -1.29, "lengths_Å": {"Al121–In3": 4.12, "C122–In119": 2.41, "Al121–C122": 2.17}, "stiff_vibrations_per_cm": [1426, 1445, 2986, 3041, 3125], "bonded_neighbours_Å": {"In3": "N15 2.12, N17 2.12, N13 2.12", "In119": "C122 2.41, Al121 2.80, In1 2.80, In4 2.80, In6 3.09", "Al121": "C126 1.96, C130 2.00, C122 2.17, In119 2.80, In6 2.90", "C122": "H124 1.09, H123 1.10, H125 1.10, Al121 2.17, In119 2.41"}, "bader_charges_e": {"In3": 1.5, "In119": 0.18, "Al121": 2.12, "C122": -0.67, "sum over the atoms from the gas": -0.1}, "gap_eV": {"r²SCAN+rVV10": 0.14, "HSE06-D3(BJ)": 0.34}, "dipole_e_Å": 1.77, "other_bonds_since_the_reactants": "In6–Al121 and In119–Al121 formed"}, {"state": "saddle 1", "is": "a saddle", "energy_eV": -1.15, "lengths_Å": {"Al121–In3": 3.88, "C122–In119": 2.21, "Al121–C122": 2.96}, "angles_deg": {"C122–Al121–In3": 122, "Al121–C122–In119": 72}, "imaginary_wavenumber_per_cm": 74, "stiff_vibrations_per_cm": [1437, 1451, 3025, 3098, 3148], "bonded_neighbours_Å": {"In3": "N17 2.11, N13 2.11, N15 2.12", "In119": "C122 2.21, In4 2.82, In1 2.83, In6 3.19, Al121 3.09", "Al121": "C126 1.96, C130 1.99, In6 2.80, In119 3.09", "C122": "H124 1.09, H125 1.09, H123 1.09, In119 2.21"}, "bader_charges_e": {"In3": 1.49, "In119": 0.33, "Al121": 1.87, "C122": -0.4, "sum over the atoms from the gas": -0.09}, "gap_eV": {"r²SCAN+rVV10": 0.17, "HSE06-D3(BJ)": 0.38}, "dipole_e_Å": 1.7, "other_bonds_since_the_reactants": "In6–Al121 formed"}, {"state": "intermediate 1", "is": "a minimum", "energy_eV": -1.26, "lengths_Å": {"Al121–In3": 3.63, "C122–In119": 2.17, "Al121–C122": 3.86}, "other_bonds_since_the_reactants": "In6–Al121 and In7–Al121 formed"}, {"state": "intermediate 2", "is": "a minimum", "energy_eV": -1.27, "lengths_Å": {"Al121–In3": 3.49, "C122–In119": 2.17, "Al121–C122": 4.09}, "stiff_vibrations_per_cm": [1443, 1448, 3038, 3127, 3143], "bonded_neighbours_Å": {"In3": "N17 2.11, N15 2.12, N13 2.12", "In119": "C122 2.17, In1 2.82, In4 2.89, In6 3.22", "Al121": "C126 1.96, C130 2.02, In6 2.86, In7 2.92", "C122": "H124 1.09, H125 1.09, H123 1.09, In119 2.17"}, "bader_charges_e": {"In3": 1.52, "In119": 0.44, "Al121": 1.87, "C122": -0.35, "sum over the atoms from the gas": -0.06}, "gap_eV": {"r²SCAN+rVV10": 0.19, "HSE06-D3(BJ)": 0.4}, "dipole_e_Å": 1.61, "other_bonds_since_the_reactants": "In6–Al121 and In7–Al121 formed"}, {"state": "saddle 2", "is": "a saddle", "energy_eV": -1.01, "lengths_Å": {"Al121–In3": 2.93, "C122–In119": 2.17, "Al121–C122": 4.28}, "angles_deg": {"C122–Al121–In3": 118, "Al121–C122–In119": 58}, "imaginary_wavenumber_per_cm": 64, "stiff_vibrations_per_cm": [1444, 1448, 3041, 3131, 3141], "bonded_neighbours_Å": {"In3": "N15 2.12, N13 2.12, N17 2.16, C130 2.51", "In119": "C122 2.17, In1 2.82, In4 2.89, In6 3.09", "Al121": "C126 1.97, C130 2.05, N17 2.29", "C122": "H124 1.09, H125 1.09, H123 1.09, In119 2.17"}, "bader_charges_e": {"In3": 1.51, "In119": 0.41, "Al121": 2.15, "C122": -0.34, "sum over the atoms from the gas": 0.29}, "gap_eV": {"r²SCAN+rVV10": 0.21, "HSE06-D3(BJ)": 0.44}, "dipole_e_Å": 1.58, "other_bonds_since_the_reactants": "In3–C130 and N17–Al121 formed"}, {"state": "the path's end", "is": "a minimum", "energy_eV": -1.02, "lengths_Å": {"Al121–In3": 2.84, "C122–In119": 2.17, "Al121–C122": 4.29}, "stiff_vibrations_per_cm": [1446, 1448, 3042, 3132, 3140], "bonded_neighbours_Å": {"In3": "N15 2.11, N13 2.11, N17 2.19, C130 2.50", "In119": "C122 2.17, In1 2.82, In4 2.88, In6 3.04", "Al121": "C126 1.97, C130 2.05, N17 2.08", "C122": "H124 1.09, H125 1.09, H123 1.09, In119 2.17"}, "bader_charges_e": {"In3": 1.5, "In119": 0.4, "Al121": 2.22, "C122": -0.34, "sum over the atoms from the gas": 0.36}, "gap_eV": {"r²SCAN+rVV10": 0.2, "HSE06-D3(BJ)": 0.43}, "dipole_e_Å": 1.56, "other_bonds_since_the_reactants": "In3–C130 and N17–Al121 formed"}]}, "structures": {"about": "Positions in Å of the reacting groups and the atoms that hold them, with the vacuum along +z. The slab is periodic in its plane, so two bonded atoms may be printed a cell apart. The minima and saddles are r²SCAN+rVV10's.", "the path's start": "In1 4.10 0.03 17.43; In3 1.01 1.77 17.04; In4 7.12 1.80 17.34; In6 4.11 3.45 17.48; N13 2.07 -0.02 16.61; N15 -1.06 1.77 16.61; N17 2.07 3.56 16.61; In119 5.35 1.45 19.49; Al121 3.24 3.14 20.23; C122 4.44 2.03 21.65; H123 4.84 1.03 21.87; H124 5.07 2.77 22.15; H125 3.47 2.01 22.15; C126 3.22 4.89 21.13; H127 2.61 5.62 20.59; H128 2.80 4.79 22.13; H129 4.22 5.31 21.23; C130 1.54 2.13 19.96; H131 1.73 1.14 19.50; H132 0.98 1.91 20.88; H133 0.84 2.72 19.36", "saddle 1": "In1 4.12 0.06 17.47; In3 1.02 1.76 16.99; In4 7.08 1.80 17.45; In6 4.11 3.46 17.40; N13 2.09 -0.03 16.61; N15 -1.05 1.76 16.59; N17 2.06 3.55 16.56; In119 5.29 1.49 19.61; Al121 2.92 3.44 19.93; C122 4.72 1.91 21.71; H123 5.21 1.09 22.24; H124 5.11 2.85 22.07; H125 3.65 1.83 21.92; C126 3.13 4.83 21.29; H127 2.49 5.69 21.06; H128 2.86 4.46 22.28; H129 4.16 5.21 21.33; C130 1.45 2.10 20.01; H131 1.75 1.10 19.66; H132 1.09 1.96 21.04; H133 0.54 2.42 19.47", "saddle 2": "In1 4.12 0.07 17.44; In3 1.00 1.70 17.12; In4 7.08 1.76 17.49; In6 4.29 3.43 17.41; N13 2.08 -0.05 16.60; N15 -1.06 1.74 16.59; N17 2.05 3.56 16.80; In119 5.16 1.48 19.64; Al121 2.19 3.51 19.08; C122 5.12 1.91 21.77; H123 5.82 1.23 22.26; H124 5.43 2.94 21.94; H125 4.12 1.76 22.17; C126 2.45 4.51 20.76; H127 2.85 5.51 20.58; H128 1.51 4.61 21.30; H129 3.16 3.98 21.41; C130 1.13 1.84 19.62; H131 0.93 0.81 19.30; H132 1.83 1.67 20.45; H133 0.19 2.21 20.04", "the path's end": "In1 4.12 0.07 17.44; In3 0.97 1.67 17.12; In4 7.09 1.75 17.49; In6 4.37 3.42 17.40; N13 2.09 -0.05 16.59; N15 -1.07 1.74 16.59; N17 2.04 3.56 16.89; In119 5.17 1.51 19.63; Al121 2.21 3.44 18.96; C122 5.10 1.93 21.76; H123 5.77 1.25 22.26; H124 5.42 2.96 21.93; H125 4.09 1.79 22.14; C126 2.46 4.54 20.58; H127 2.83 5.54 20.35; H128 1.52 4.64 21.13; H129 3.19 4.05 21.23; C130 1.14 1.81 19.61; H131 0.91 0.78 19.33; H132 1.86 1.66 20.42; H133 0.22 2.23 20.04"}, "run_times": ["relaxations with the learned potential PET-MAD and D3(BJ) (120 atoms): 31 s on 8 vCPUs (AMD EPYC).", "search for the step's paths with the learned potential PET-MAD and D3(BJ) (133 atoms): 5,378 s on 16 vCPUs (AMD EPYC).", "r²SCAN+rVV10 relaxation in our DFT code, with the learned potential PET-MAD choosing the steps, 3 runs (120 to 133 atoms): 112 to 490 s each on 16 vCPUs (AMD EPYC, Intel Xeon).", "r²SCAN+rVV10 single point in our DFT code, with a search for lower electronic states, 9 runs (120 to 133 atoms): 315 to 1,886 s each on 16 vCPUs (AMD EPYC, Intel Xeon).", "r²SCAN+rVV10 relaxation of a molecule in our DFT code, with the learned potential PET-MAD choosing the steps (13 atoms): 46 s on 8 vCPUs (AMD EPYC).", "r²SCAN+rVV10 single point of a molecule in our DFT code, with a search for lower electronic states (13 atoms): 44 s on 8 vCPUs (AMD EPYC).", "r²SCAN+rVV10 search for saddles and their ends in our DFT code, with the learned potential PET-MAD choosing the steps (133 atoms): 2,984 s on 16 vCPUs (AMD EPYC).", "rev-vdW-DF2 single point of a molecule in our DFT code, with a search for lower electronic states (13 atoms): 31 s on 8 vCPUs (AMD EPYC).", "RPBE single point of a molecule in our DFT code, with a search for lower electronic states (13 atoms): 19 s on 8 vCPUs (AMD EPYC).", "HSE06-D3(BJ) single point of a molecule in our DFT code, with a search for lower electronic states (13 atoms): 40 s on 8 vCPUs (AMD EPYC).", "rev-vdW-DF2 single point in our DFT code, with a search for lower electronic states, 2 runs (120 to 133 atoms): 257 to 359 s each on 16 vCPUs (AMD EPYC).", "RPBE single point in our DFT code, with a search for lower electronic states, 2 runs (120 to 133 atoms): 365 to 846 s each on 16 vCPUs (Intel Xeon, Intel Xeon 6975P-C).", "HSE06-D3(BJ) single point in our DFT code, with a search for lower electronic states, 2 runs (120 to 133 atoms): 36 to 39 s each on one H100.", "rev-vdW-DF2 single points on 4 structures in our DFT code, with a search for lower electronic states (133 atoms): 1,569 s on 16 vCPUs (AMD EPYC).", "RPBE single points on 4 structures in our DFT code, with a search for lower electronic states (133 atoms): 1,351 s on 16 vCPUs (AMD EPYC).", "HSE06-D3(BJ) single points on 4 structures in our DFT code, with a search for lower electronic states (133 atoms): 149 s on one H100.", "r²SCAN+rVV10 force constants by finite differences in our DFT code, 6 runs (120 to 133 atoms): 1,024 to 5,882 s each on 16 vCPUs (AMD EPYC, Intel Xeon, Intel Xeon 6975P-C).", "r²SCAN+rVV10 force constants by finite differences in our DFT code (13 atoms): 227 s on 8 vCPUs (AMD EPYC)."]}